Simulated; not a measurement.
{"property": "binding energies and charge levels of a defect pair", "host": "β-Ga₂O₃", "formula": "Ga2O3", "space_group": "C2/m", "defect": "Be on a site of Ga next to Ge on a site of Ga", "symbol": "Be_Ga–Ge_Ga", "method": "The defects' values and the gaps are calculated by DFT, and not measured. The main ones are the hybrid HSE06's, with PBE0's and r²SCAN's beside them where those were obtained. The program is the DFT code, a plane-wave PAW code, at 420 eV, with one mean-value k-point in each supercell. In every functional the cell is held at r²SCAN's lattice, and the host's sites and the distances between them are r²SCAN's. At each charge r²SCAN relaxed many starts in the small cell (sites, bonds made or broken, spins and random moves), and the best of those in the main cell. HSE06 then relaxed the best few at the charges that might be stable, with further starts where a carrier might settle on one atom. PBE0, whose gap is wider, relaxed HSE06's lowest states again. Charged cells have Kumagai and Oba's correction (Phys. Rev. B 89, 195205), by our own code, with the static permittivity. Band edges are the perfect crystal's in the same functional, a hybrid's from a coarse mesh plus r²SCAN's change to a fine one, and they aren't shifted to the measured gap. As a check of the size, r²SCAN's lowest structures were relaxed again in the large cell. There is no spin–orbit coupling, dispersion term or vibrational energy. Each run's spin is collinear and fixed. Open shells with no net spin were tried only on dangling bonds in a covalent crystal, or where some moments had turned over by themselves. Holes on separate anions were mostly tried only with parallel spins, so their net spin is undecided.", "known_error": "Against 60 measured levels of pairs, most of them in Si and none a deep one in an oxide, this method's HSE06 missed by 0.09 eV on average and by at most 0.42, so close levels or spins may be in the wrong order, and 14 of the 60 came out metastable or at or beyond a band's edge. Against 18 measured binding energies HSE06 missed by 0.21 eV on average and by at most 0.74, nearly always binding too strongly. Other functionals' values weren't checked against measurements. Levels in wide-gap oxides and nitrides are probably less sure, since they move with the share of exact exchange. The large cell moved about 95% of r²SCAN's levels and bindings by 0.09 eV or less, though it tends to move a layered host's further. Searching 61 defects again, with three times the random moves, found a lower state in HSE06 for 5 of them, by 0.2 to 0.5 eV, and at 7 of 183 stable charges.", "definitions": "The two parts are nearest neighbours of their kinds of site, and an interstitial lies beside its partner or on an atom beside it. A binding energy is the separate parts' energy less the pair's, so it's positive where they attract. At a fixed charge the parts share it in the cheapest way that their counted states allow, which may leave a hole (h⁺) or an electron (e⁻) to the crystal. At a given Fermi level each has its own stable charge, and electrons come and go at that level. A neutral defect is the lowest of its neutral state and its charged ones with their carriers given to the crystal, at the band's edge or self-trapped. Each charge has the lowest sites, shape and spin that were found for it, so a level may join states on unlike sites. Levels are thermodynamic. Stable charges, structures and unlabelled values are HSE06's. A level at or just beyond an edge is of a localised state, and may lie inside the real gap, above all where HSE06's is too narrow. Another functional's values are for the same charges, from its own valence band, and may lie outside its own gap. They're left out where no such state was obtained in it, or its lowest isn't counted. A state isn't counted if a carrier has over 30% of its weight spread on the far half of the atoms, so shallow, hydrogen-like levels are missing, and such a donor or acceptor shows as charged across the gap. Nor is one in which the host breaks down at an extreme charge, by joining its anions with more holes than the parts bring or by further atoms leaving their sites, though most that have a milder charge's shape do count, as do most pairs with v_O at +2. Such states weren't searched in full. A state's energy is its cell's less the perfect cell's, with its electrons exchanged at the valence band's top and no reservoir for its atoms. Its nearest atoms are in Å from its middle. An atom's moment is the spin in its share of the cell, which can be a neighbour's dangling bond's. A small v is a vacancy.", "notes_with_values_in_HSE06_unless_they_name_another_method": ["Some of these results are doubtful; see the notes after them."], "band_gap_eV": {"HSE06": 4.18, "PBE0": 4.9, "r2SCAN": 3.03}, "binding_energies": {"at_fixed_charge": [{"reaction": "Be_Ga(0) + Ge_Ga(+1) → Be_Ga–Ge_Ga(+1)", "binding_eV": {"HSE06": 0.09, "PBE0": 0.09, "r2SCAN": 0.1, "r2SCAN_in_the_large_cell": 0.1}}, {"reaction": "Be_Ga(-1) + Ge_Ga(+1) → Be_Ga–Ge_Ga(0)", "binding_eV": {"HSE06": 0.44, "PBE0": 0.44, "r2SCAN": 0.44, "r2SCAN_in_the_large_cell": 0.44}}], "by_fermi_level_in_HSE06": [{"fermi_level": "the host's own trapped hole's", "reaction": "Be_Ga(+1) + Ge_Ga(+1) + e⁻ → Be_Ga–Ge_Ga(+1)", "doubt": "Undecided, since in HSE06 it would move by -0.4 eV with the rearranged states that aren't counted.", "binding_eV": {"HSE06": -0.23}}, {"fermi_level": "mid-gap", "reaction": "Be_Ga(-1) + Ge_Ga(+1) → Be_Ga–Ge_Ga(0)", "binding_eV": {"HSE06": 0.44}}, {"fermi_level": "the conduction band's bottom", "reaction": "Be_Ga(-1) + Ge_Ga(+1) → Be_Ga–Ge_Ga(0)", "binding_eV": {"HSE06": 0.44}}], "between_neutral_defects_in_HSE06": {"binding_eV": {"HSE06": 3.43}, "with_their_carriers_in_the_crystal": ["Ge_Ga(+1)"]}, "further_apart_in_r2SCAN": {"charge": 0, "about": "Some pairings beyond nearest neighbours, on the nearest pair's kinds of site, each relaxed once at its spin, with no search. A negative energy means that it's bound more strongly.", "pairings": [{"sites_apart_Å": 4.34, "energy_above_the_nearest_pair_eV": {"r2SCAN": 0.16}}]}}, "stable_charges_in_HSE06": [1, 0], "charge_transition_levels": [{"transition": "(+1/0)", "above_valence_band_eV": {"HSE06": 0.84, "PBE0": 1.24, "r2SCAN": 0.05, "r2SCAN_in_the_large_cell": 0.05}, "below_conduction_band_in_HSE06_eV": 3.34}], "parts_alone": {"Be_Ga": {"stable_charges_in_HSE06": [1, 0, -1], "charge_transition_levels": [{"transition": "(+1/0)", "above_valence_band_eV": {"HSE06": 0.55, "PBE0": 0.94, "r2SCAN": -0.1, "r2SCAN_in_the_large_cell": -0.08}, "below_conduction_band_in_HSE06_eV": 3.63}, {"transition": "(0/-1)", "above_valence_band_eV": {"HSE06": 1.2, "PBE0": 1.59, "r2SCAN": 0.4, "r2SCAN_in_the_large_cell": 0.39}, "below_conduction_band_in_HSE06_eV": 2.99}]}, "Ge_Ga": {"stable_charges_in_HSE06": [1], "charge_transition_levels": []}}, "states": [{"method": "HSE06", "charge": 1, "stable_for_fermi_levels_eV": [0.0, 0.84], "net_spin_μB": 1, "structure": "One Be lies on a 4-fold site of Ga, with 4 O at 1.60 to 1.90 Å. One Ge lies on a 4-fold site of Ga, with 4 O at 1.76 to 1.78 Å. Those two atoms are 2.94 Å apart. Its largest moments, in μB, are 0.91 on O.", "energy_eV": {"HSE06": 3177.054}, "of_which_Kumagai_Oba_correction_eV": 0.063, "nearest_atoms": ["Be 0.01 1.46 0.13", "Ge -0.01 -1.46 -0.13", "O 0.90 2.79 0.17", "O -1.28 1.45 1.14", "O 0.87 0.03 0.15", "O -0.46 -1.55 -1.84", "O -1.31 -1.55 1.08", "O 0.90 -2.96 0.14", "O -0.39 1.46 -1.72"], "next_state_found": {"method": "HSE06", "higher_by_eV": {"HSE06": 0.09}, "net_spin_μB": 1, "structure": "One Be lies on a 4-fold site of Ga, with 4 O at 1.59 to 1.92 Å. One Ge lies on a 6-fold site of Ga, with 6 O at 1.88 to 1.96 Å. Those two atoms are 3.21 Å apart. Its largest moments, in μB, are 0.91 on O."}}, {"method": "HSE06", "charge": 0, "stable_for_fermi_levels_eV": [0.84, 4.18], "net_spin_μB": 0, "structure": "One Be lies on a 4-fold site of Ga, with 4 O at 1.64 to 1.79 Å. One Ge lies on a 4-fold site of Ga, with 4 O at 1.75 to 1.78 Å. Those two atoms are 2.95 Å apart.", "energy_eV": {"HSE06": 3177.899}, "of_which_Kumagai_Oba_correction_eV": 0, "nearest_atoms": ["Be 0.00 1.47 -0.01", "Ge 0.00 -1.47 0.01", "O 0.91 2.81 0.29", "O -0.42 1.45 -1.61", "O 0.88 0.01 0.27", "O -0.47 -1.57 -1.69", "O -1.30 -1.56 1.21", "O 0.91 -2.98 0.27", "O -1.29 1.45 1.23"], "next_state_found": {"method": "HSE06", "higher_by_eV": {"HSE06": 0.07}, "net_spin_μB": 0, "structure": "One Be lies 0.40 Å from a 4-fold site of Ga, with 3 O at 1.58 to 1.59 Å. One Ge lies on a 6-fold site of Ga, with 6 O at 1.89 to 1.98 Å. Those two atoms are 3.72 Å apart."}}], "search": {"charges_tried": [-2, -1, 0, 1, 2], "r2SCAN_relaxations_in_the_small_cell": 438, "r2SCAN_relaxations_in_the_main_cell": 24, "HSE06_relaxations": 15}, "host_crystal": {"lattice": "relaxed in r²SCAN", "primitive_cell_Å": ["0.0000 3.0389 0.0000", "-1.3883 0.0000 5.6397", "6.1273 -1.5195 0.0024"], "atoms_Å": ["Ga 0.7000 0.0000 1.6630", "Ga 4.0390 1.5195 3.9792", "Ga 3.9246 0.0000 1.0480", "Ga 0.8144 1.5195 4.5941", "O 1.1667 0.0000 3.4363", "O 3.5723 1.5195 2.2059", "O 2.0360 0.0000 0.3591", "O 2.7030 1.5195 5.2830", "O 5.0319 0.0000 4.2674", "O -0.2929 1.5195 1.3748"], "static_permittivity_in_r2SCAN_xx_yy_zz": [10.2, 10.4, 12.2], "supercells": {"small": {"atoms": 80, "nearest_image_Å": 9.5}, "main": {"atoms": 170, "nearest_image_Å": 12.6, "matrix": [[-2, -2, -1], [-4, 1, 0], [1, -1, -2]], "k_point": [0.23, -0.188, -0.083]}, "large": {"atoms": 340, "nearest_image_Å": 16.3}}}, "notes_on_the_results": {"notes_with_values_in_HSE06_unless_they_name_another_method": ["Be_Ga–Ge_Ga(+2) has a state in which atoms of the host have joined or left their sites to take the further holes, which isn't counted. It would lie under the less positive charges for a Fermi level below 0.62 eV.", "Be_Ga(+2) has a state in which atoms of the host have joined or left their sites to take the further holes, which isn't counted. It would lie under the less positive charges for a Fermi level below 0.79 eV.", "In HSE06 the host traps a hole by itself, 0.24 eV from the band's edge, so a further one that a defect holds no more than 0.05 eV deeper isn't counted."]}, "run_times": ["search of many r²SCAN relaxations, four at a time, in the small cell, 8 runs (80 atoms): 697 to 2,400 s each on 16 vCPUs (AMD EPYC).", "r²SCAN relaxation, in the main cell, 26 runs: 52 to 438 s each on 8 vCPUs (AMD EPYC, Intel Xeon).", "HSE06 band edges, in the primitive cell (10 atoms): 16 s on 32 vCPUs (AMD EPYC).", "r²SCAN band edges, in the primitive cell, 2 runs (10 atoms): 4 to 44 s each on 32 vCPUs (AMD EPYC).", "HSE06 relaxation, in the main cell, 16 runs: 6 to 22 s each on one H100.", "r²SCAN relaxation, in the large cell: 58 s on 32 vCPUs (AMD EPYC).", "r²SCAN relaxation, in the large cell, 3 runs: 6 to 31 s each on one H100.", "PBE0 relaxation, in the main cell, 4 runs: 6 to 11 s each on one H100.", "PBE0 band edges, in the primitive cell (10 atoms): 13 s on 32 vCPUs (AMD EPYC)."]}